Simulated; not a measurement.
{"formula": "CoMn2O6", "space_group": "C2/m", "property": "magnetocrystalline anisotropy and orbital moments", "method": {"name": "r²SCAN with spin–orbit coupling, by second variation with a local stand-in for r²SCAN's exchange–correlation kernel in the spins' response", "program": "dft", "known_error": "Our tests hardly cover such a crystal, and so don't give its error."}, "notes": ["These values belong to the calculated collinear order, which may well not be the real one, and another order would have others.", "Orbital moments are means over a site's atoms, within atomic spheres, in second variation, and positive where parallel to the atom's spin.", "The anisotropy field is 2K/M, the magnetic hardness is √(K/μ₀M²), and the bound on the energy product is for a coercivity as large as that field.", "The finest k-mesh has 3,840 points, with 62 empty bands and a smearing of 0.1 eV.", "The anisotropy is for 0 K, and includes the dipolar energy. We haven't tested the orbital moments against measurements.", "An element's sites are numbered as they come in the structure.", "The remaining notes are on the crystal's structure and ground state.", "In our tests on oxides, the gap in r²SCAN with a U missed measured ones by 0.5 eV on average, and was about as often too wide as too narrow.", "r²SCAN+U+rVV10 can choose the wrong magnetic order, or give one to a crystal that really has none."], "caution": "Some of these results are doubtful; see the notes after them.", "values": {"anisotropy_constant_MJ_per_m3": 0.29, "anisotropy_energy_meV_per_magnetic_atom": 0.056, "easy_axis": "[1 0 −0.02]", "hard_axis": "b", "direction_is_clear_of_the_known_error": null, "anisotropy_field_T": 0.83, "magnetic_hardness_parameter": 0.69, "bound_on_the_energy_product_kJ_per_m3": 154, "spin_magnetisation_T": 0.88, "orbital_moments_μB": {"spins along [1 0 −0.02]": {"Co": 0.024, "Mn": -0.015, "O1": 0.001, "O2": 0.002}, "spins along [0.16 0 1]": {"Co": 0.057, "Mn": -0.015, "O1": 0.004, "O2": 0.002}}}, "structure": {"cell": {"a": 10.08, "b": 2.85, "c": 6.614, "beta": 102.86}, "sites": [["Co", "2a", 0, 0, 0], ["Mn", "4i", 0.3341, 0, 0.6686], ["O", "4i", 0.0381, 0, 0.2905], ["O", "4i", 0.294, 0, 0.3728], ["O", "4i", 0.3746, 0, 0.9621]], "relaxed_in": "r²SCAN+U+rVV10 (U = 2.3 eV on Co and 1.7 eV on Mn)", "starting_structure": "a calculated one from the Alexandria database"}, "ground_state": {"method": "r²SCAN+U+rVV10", "program": "dft", "energy_above_hull_meV_per_atom": 122, "magnetic_order": "ferromagnetic"}, "notes_on_the_results": {"notes": ["These values may be far off, even in sign, since it is an insulator whose Co has 3 of one spin's d orbitals, and 2 of the other's, over 80% full.", "Spin–orbit coupling is added to the collinear state by second variation. In r²SCAN the spin moments within atomic spheres are Co 0.97, Mn 2.57 μB. This calculation leaves out the U, so its moments and gap differ from the ground state's. The magnetic atoms are taken to be those of Co and Mn. Without spin–orbit coupling, and on a rough k-mesh, the gap is about 0.6 eV.", "The easiest direction comes out as [1 0 −0.02]. Spins along [0.16 0 1] cost 0.056 meV per magnetic atom more, and along b, the hardest, 0.095. The barrier between the first two is K = 0.291 MJ/m³. In our tests on insulators semilocal functionals have missed by as much as this K, so which direction is easiest is in some doubt.", "In meV per magnetic atom, the energy along [0.16 0 1] less that along [1 0 −0.02] is made of +0.076 from spin–orbit coupling in second variation and −0.020 from the dipolar fields of every atom's moment, an anion's too (without a sample's shape). Half the change in each element's spin–orbit energy is Co −0.009, Mn +0.079, O +0.005. That splits what two elements cause together equally between them, and would add up to the first part if second order were exact.", "The DFT code's own check of how the spins respond is poor here, so second variation may be far off a self-consistent result."]}, "run_times": {"this_property": ["r²SCAN single point with force-theorem magnetic anisotropy, 2 runs (9 atoms, spin-polarised): 60 s (180 k-points) and 2.0 min (128 k-points) on 4 vCPUs (AMD EPYC).", "r²SCAN single point with force-theorem magnetic anisotropy, 2 runs (9 atoms, 480 k-points, spin-polarised): 2.0 min and 3.1 min (3,840-point k-mesh for the non-self-consistent bands) on 16 vCPUs (AMD EPYC).", "pymatgen, Ewald sums of magnetic dipoles: 1 s on 4 vCPUs (AMD EPYC).", "Together these used 93 vCPU-minutes."]}}